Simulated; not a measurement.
{"formula": "Bi3SbO7", "space_group": "P-1", "property": "point defect", "of": {"defect": "interstitial Bi"}, "method": {"name": "r²SCAN supercell at one k-point, searched from several starting structures in PBEsol, relaxed in VASP, given its energies by single points in our DFT code, corrected for its size, and set against HSE06's band edges", "program": "VASP 6.6.1 for the supercells' structures, with our DFT code for their energies, our DFT code for the band edges and the permittivity, and pydefect 0.10.1 for the correction", "known_error": "This sort of defect wasn't checked systematically, but donors' levels deeper than 0.1 eV were 0.4 eV from measured ones on average, and anion vacancies' 0.6 eV; formation energies were 0.5 eV off for Schottky and Frenkel pairs, nearly all in halides, and a like calculation of neutral oxygen vacancies was 0.8 eV off. All those tests but the oxygen vacancies' had VASP's energies for the supercells, and not our DFT code's. The cells weren't relaxed again in our DFT code, which would usually change the energies only slightly."}, "notes": ["Charges from +3 to +1 were calculated, in a supercell of 66 atoms whose images lie 10.0 Å apart. There, at one mean-value k-point, away from Γ, VASP relaxed twelve defect structures with PBEsol, and then, with r²SCAN, the best at each charge that the defect held. A relaxation stops, often at its first step in the second functional, once it is predicted to gain under 4 meV more in the first or 8 meV in the second, and that gain is counted. One that runs out of steps may have up to 50 meV left. The size correction (after Kumagai and Oba) uses a static permittivity of 18 to 54 by axis.", "Only its likeliest places were calculated, so a lower one may have been missed. Only the nearest neighbours are listed, so longer bonds may be left out. In such a compound of Bi, HSE06's gap may be too wide as well as too narrow, and the levels' depths err with it. The edges' error also passes into the formation energies of charged states, and of those with a shallow or localised carrier.", "The remaining notes are on the crystal's structure and ground state.", "With spin–orbit coupling a gap in r²SCAN is usually too narrow, so it needn't be nearer the real one than the gap without."], "caution": "Some of these results are doubtful; see the notes after them.", "values": {"host_band_gap_eV": 3.53, "stable_charges": null, "transition_levels": [{"charges": "+3/+1", "above_valence_band_eV": 2.43, "below_conduction_band_eV": 1.1}], "formation_energy_with_fermi_level_at_valence_band_top_eV": {"+3": -3.05, "+1": 1.82}, "formation_energy_with_fermi_level_in_mid_gap_eV": 2.24, "growth_for_these_energies": {"favours_the_defect": "most", "chemical_potentials_from_elements_at_0_K_eV": {"Bi": 0.0}, "in_equilibrium_with": ["elemental Bi"]}, "opposite_growth": {"chemical_potentials_from_elements_at_0_K_eV": {"Bi": -1.63}, "in_equilibrium_with": ["O₂ gas at 1000 K and 1 bar", "solid BiSbO₄ from the Materials Project"], "adds_to_formation_energy_eV": 1.63}}, "structure": {"cell": {"a": 6.643, "b": 7.032, "c": 7.62, "alpha": 73.5, "beta": 89.24, "gamma": 75.84}, "sites": [["Bi", "2i", 0.2611, 0.543, 0.3678], ["Bi", "2i", 0.2647, 0.4962, 0.8777], ["Bi", "2i", 0.4883, 0.009, 0.2557], ["Sb", "1a", 0, 0, 0], ["Sb", "1b", 0, 0, 0.5], ["O", "2i", 0.0942, 0.9279, 0.2687], ["O", "2i", 0.1118, 0.7026, 0.6189], ["O", "2i", 0.1141, 0.7017, 0.0355], ["O", "2i", 0.2738, 0.0576, 0.524], ["O", "2i", 0.2741, 0.0499, 0.9424], ["O", "2i", 0.4703, 0.3775, 0.1839], ["O", "2i", 0.4722, 0.3381, 0.6371]], "relaxed_in": "r²SCAN", "starting_structure": "a measured one from the Crystallography Open Database"}, "ground_state": {"method": "r²SCAN", "program": "our DFT code", "energy_above_hull_meV_per_atom": 0, "magnetic_order": "none"}, "notes_on_the_results": {"notes": ["Aligned by the mean electrostatic potential, HSE06's valence-band top lies 0.51 eV below r²SCAN's, and its conduction-band bottom 0.22 eV above r²SCAN's, whose gap is 2.80 eV with the supercell's settings. These values leave out spin–orbit coupling, which narrows the ground state's gap by 0.25 eV. Unless it is said below, a deep level stays put while those edges move, so its depth changes by that edge's shift.", "The formation energies and levels are from single points in our DFT code with r²SCAN, at the same k-point, on the structures that VASP relaxed: the perfect cell's and the defect's at charges of +3, +2 and +1, and also as the trapped electron distorts it. The elements' energies are our DFT code's too, as the chemical potentials are. The structures, the spins, the orbitals that decide which states count, the band masses and the relaxation that follows a capture are VASP's. So are r²SCAN's own gap and band edges above.", "The level (+3/+1) takes more than one electron at once (negative U), and there the charge +2 lies 0.31 eV higher with its electron self-trapped (and its self-interaction taken out). It isn't known whether the defect can turn negative.", "At a charge of +3, it has 5 O at 2.16 to 2.57 Å. At a charge of +1, it has 4 O at 2.21 to 2.50 Å, and one Bi atom has moved 1.0 Å away from it.", "The following capture's numbers are only for information, and aren't settled, since one of its two states is never stable. At a charge of +2 the defect can capture a hole from the valence-band top, which frees 2.74 eV. The atoms then move, by 8.4 amu^½ Å in mass-weighted distance, and give 1.15 eV to phonons, so the emission peaks at 1.59 eV. Of that relaxation, 0.34 eV is the correction for the cell's size, mostly for the ions' polarisation beyond it. The motion and its forces are only those within the cell. By the forces that set off that motion, the phonons' mean energy is 38 meV, and so the Huang–Rhys factor is 30. That makes the band 0.49 eV wide at half its height in the cold, and 0.62 eV at 300 K. The two states' parabolas cross 0.55 eV up, which is the classical barrier to capture without light. Any error in HSE06's gap passes into these energies. This capture is at the level (+3/+2), 2.74 eV above the valence-band top and 0.78 eV below the conduction-band bottom. That isn't among the levels above, since the state at a charge of +2 misses being stable by 0.31 eV where it comes nearest. In that state the electron traps itself. 37% of its orbital is on one Bi, with 16% on another Bi and 7% on one O nearby. The first Bi's 3 bonds to O, of 2.13 to 2.16 Å, lengthen by between 0.04 and 0.13 Å. The Bi moves 0.30 Å relative to those neighbours.", "The search stops at a charge of +3, though the defect has more electrons to lose. So a level may be missing, and the formation energy too high where the Fermi level is low.", "These further numbers aren't settled. With a calculated band mass of 0.77 free-electron masses, a hydrogen-like model would bind the electron at a charge of 0 by under 0.01 eV.", "A separate search, for the crystal's doping limits, found this defect lower, with a formation energy at the valence-band top of −4.60 eV at a charge of +5 (for a charged state, that is VASP's energy plus the two codes' difference in this study). So which charges are stable isn't settled, nor is any level or energy that this undercuts. No charge more negative than +1 was calculated. The defect may rearrange again to take more carriers, so which of those are stable isn't known.", "These numbers aren't settled, and are only for information. The charges that came out stable are +3, +1 and 0. With the Fermi level at the valence-band top, the formation energy came out at 5.34 eV or less at a charge of 0. A bound isn't a run's energy, but that of the next charge with a weakly bound carrier added.", "With the Fermi level at the valence-band top, the formation energy is −0.30 eV at a charge of +2. By these runs that charge is never stable.", "O₂ is taken as no richer than at 1000 K and 1 bar, and all else is at 0 K. With the Fermi level less than 1.02 eV above the valence-band top its energy is below zero, so it would form until it had pushed the Fermi level back.", "The remaining notes are on the crystal's structure and ground state.", "Without spin–orbit coupling, a wide gap in r²SCAN of an oxide of Bi is typically within about 10% of the measured edge of absorption."]}, "run_times": {"this_property": ["Our DFT code, r²SCAN single point (22 atoms, 36 k-points): 13 s on 4 vCPUs (Intel Xeon 6975P-C).", "Our DFT code, HSE06 single point with band energies (22 atoms, 36 k-points, bands at 3 k-points): 4.4 min on 16 vCPUs (AMD EPYC).", "Our DFT code, r²SCAN single point with band energies (22 atoms, 60 k-points, bands at 4 k-points): 10 s on 16 vCPUs (AMD EPYC).", "Our DFT code, r²SCAN DFPT Γ-point phonons, permittivity and Born charges with their ground state (22 atoms, 48 k-points, further k-points of its own for the field's response): 2.1 min on 16 vCPUs (AMD EPYC).", "pydefect, finite-size charge corrections, 23 runs: 2 to 5 s each on 4 vCPUs (AMD EPYC), summing to 64 s.", "Our DFT code, r²SCAN single point, 5 runs (1 k-point): from 28 s (67 atoms, charged cell) to 94 s (66 atoms) on 4 vCPUs (Intel Xeon), summing to 4.1 min.", "Our DFT code, r²SCAN single point with band energies (22 atoms, 60 k-points, bands at 13 k-points): 44 s on 4 vCPUs (Intel Xeon).", "Its runs, timed or not, include those on the perfect crystal, and any on an element, but not those behind its hull of competing phases."]}}